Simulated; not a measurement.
{"formula": "LaSi", "space_group": "Cmcm", "property": "relaxed structure and formation energy", "method": {"name": "r²SCAN", "program": "dft", "known_error": "On alloys and other crystals with few anions or none in our tests, it missed measured formation enthalpies by 0.05 eV per atom and volumes by 1.5% on average. Its competing phases and elements may have used any of our builds. Put on one zero, their energies agreed within 0.13 meV per atom in nine of ten, but about one magnetic run in fifty ended in another state."}, "notes": ["A learned potential took the relaxation's first steps, and DFT finished it. No distortion of lower symmetry was looked for, except any that an order of spins or orbitals brings, so the crystal may be unstable against one.", "The hull is built from a list of measured and predicted phases of these elements, in the same method. Most of those were relaxed by a learned potential and then loosely by DFT, which in a few left the potential's cell as it was.", "The states at the Fermi level are averaged over about 0.1 eV.", "A crystal with this formula and space group has been made, but this one began from another, predicted structure, and needn't have the same arrangement of atoms.", "The formation energy is relative to double hcp La and diamond Si.", "r²SCAN can give a metal moments that are too large, or that the real one lacks, and can choose the wrong order."], "values": {"formation_energy_eV_per_atom": -0.809, "energy_above_hull_meV_per_atom": 0, "cohesive_energy_eV_per_atom": 5.11, "band_gap_eV": 0.0, "states_at_fermi_level_per_eV_per_atom": 0.46, "unenhanced_sommerfeld_coefficient_mJ_per_K2_per_mol_of_atoms": 1.09, "density_g_per_cm3": 5.35, "volume_Å3_per_atom": 25.93, "magnetic_order": "antiferromagnetic", "kind_of_order_is_decided_in_this_method": true, "net_moment_μB_per_formula_unit": 0.0, "dimensions_of_bonding": 3, "is_polar": false, "nearest_neighbours_Å": {"Si–Si": 2.5, "La–Si": 3.16}, "neighbours": {"La": "7 Si (4 at 3.16, 2 at 3.29 and 1 at 3.32 Å) and 8 La (2 at 3.81, 4 at 3.89 and 2 at 4.00 Å)", "Si": "2 Si at 2.50 Å (106° apart) and 7 La (4 at 3.16, 2 at 3.29 and 1 at 3.32 Å)"}, "lowest_mixture_of_other_formulas": [{"formula": "La11Si10", "space_group": "I4/mmm", "share_of_atoms": 0.75, "formation_energy_eV_per_atom": -0.774, "structure_is_by_analogy": true}, {"formula": "La3Si4", "space_group": "Immm", "share_of_atoms": 0.25, "formation_energy_eV_per_atom": -0.783, "structure_is_from": "Alexandria"}], "energy_above_that_mixture_meV_per_atom": -32}, "measured": ["Measured on LaSi (Pnma): Sommerfeld coefficient 2.67 mJ/(K² mol of atoms) (from the low-temperature heat capacity, on a polycrystal).", "Measured on LaSi (Pnma): band gap 0 eV (metallic, no gap).", "Measured on LaSi (Pnma): band gap 0 eV (a metal, no gap).", "Measured on LaSi (Pnma): density 5.43 g/cm³ (X-ray).", "Measured on LaSi (orthorhombic, Pnma): density 5.386 g/cm³ (X-ray density).", "Measured on LaSi (Pnma): formation enthalpy -130 kJ/mol (298 K).", "Measured on LaSi (Pnma): volume 25.16 Å³/atom (diffraction)."], "structure": {"cell": {"a": 4.559, "b": 11.374, "c": 4}, "sites": [["La", "4c", 0, 0.1426, 0.25], ["Si", "4c", 0, 0.4342, 0.25]], "relaxed_in": "r²SCAN", "before_relaxation": {"source": "a calculated one from the Alexandria database", "space_group": "Cmcm", "cell": {"a": 4.572, "b": 11.247, "c": 3.983}, "sites": [["La", "4c", 0, 0.1406, 0.25], ["Si", "4c", 0, 0.4319, 0.25]]}}, "notes_on_the_results": {"notes": ["Another structure of this formula, a measured one (COD 2310388) in space group Pnma, lies 5 meV per atom above the crystal, which counts as a tie, and has nearly the same volume.", "The relaxed crystal is itself among the listed phases."]}, "run_times": {"relaxation_and_ground_state": ["The learned potential PET-MAD, first guess at the structure, which DFT may not use (4 atoms): 14 s on 4 vCPUs (AMD EPYC).", "r²SCAN single point, 10 runs: from 10 s (4 atoms, 90 k-points, spin-polarised) to 45 s (8 atoms, 224 k-points, spin-polarised, light settings) on 4 vCPUs (Intel Xeon), summing to 4.0 min.", "r²SCAN single point, 6 runs (8 atoms, spin-polarised): from 12 s (240 k-points, light settings) to 44 s (270 k-points, light settings) on 16 vCPUs (Intel Xeon), summing to 2.5 min.", "r²SCAN relaxation, 2 runs (4 atoms, spin-polarised): 11 s (420 k-points, 6 steps) and 40 s (2,160 k-points, 5 steps) on 16 vCPUs (Intel Xeon).", "r²SCAN single point with band energies (8 atoms, 1,080 k-points, bands at 186 k-points, spin-polarised): 74 s on 16 vCPUs (Intel Xeon).", "Together these used 91 vCPU-minutes."]}}